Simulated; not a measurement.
{"formula": "RbSrCrF6", "space_group": "Imma", "property": "refractive index and optical absorption", "method": {"name": "r²SCAN+U by independent particles, moved to HSE06's gap, without excitons, local fields, phonons or spin–orbit coupling", "program": "dft", "known_error": "We have no test on magnets, and in our tests on 54 other crystals with direct gaps over 1.2 eV, it missed the refractive index measured below the gap by 3% on average."}, "notes": ["In a magnet one shift for all transitions is crude, and those within an ion's own shell, which colour many such crystals, are missing.", "The onsets share the error of HSE06's gap. In our tests on 44 magnetic insulators of 3d metals, HSE06 missed the measured gap, mostly an edge of absorption, by 0.7 eV on average, and was usually too wide.", "The remaining notes are on the crystal's structure and ground state.", "In our tests on five chlorides and bromides, the gap in r²SCAN with a U was up to 1.5 eV too narrow. We have tested no fluoride, whose gap may be several eV too narrow.", "r²SCAN+U can choose the wrong magnetic order, or give one to a crystal that really has none."], "caution": "Some of these results are doubtful; see the notes after them.", "structure": {"cell": {"a": 7.373, "b": 7.967, "c": 10.11}, "sites": [["Rb", "4e", 0, 0.25, 0.5949], ["Sr", "4a", 0, 0, 0], ["Cr", "4c", 0.25, 0.25, 0.25], ["F", "4e", 0, 0.25, 0.1876], ["F", "4e", 0, 0.25, 0.8756], ["F", "16j", 0.2136, 0.0821, 0.3798]], "relaxed_in": "r²SCAN+U (U = 1 eV on Cr)", "starting_structure": "a calculated one from the Alexandria database"}, "values": {"refractive_index_at_long_wavelengths": 1.46, "electronic_permittivity": 2.13, "refractive_index_at_589_nm": 1.47, "refractive_index_at_589_nm_by_polarisation": {"along a": 1.45, "along b": 1.48, "along c": 1.48}, "birefringence_at_long_wavelengths": 0.028, "birefringence_at_589_nm": 0.028, "abbe_number": 78, "onset_of_direct_absorption_at_1_per_μm_eV": 5.32, "onset_above_band_gap_eV": 0.5, "onset_of_direct_absorption_at_10_per_μm_eV": 8.54, "direct_absorption_at_589_nm_per_μm": 0, "efficiency_of_an_ideal_solar_cell_0.5_μm_thick_by_direct_absorption_percent": 0.0}, "ground_state": {"method": "r²SCAN+U", "program": "dft", "energy_above_hull_meV_per_atom": 26, "magnetic_order": "ferromagnetic", "kind_of_order_is_decided_in_this_method": false}, "notes_on_the_results": {"notes": ["Every transition is moved up by 1.77 eV, which makes the least direct gap 4.83 eV, as in HSE06. That is also its band gap.", "The transition across r²SCAN+U's least direct gap, at Γ, is forbidden or nearly so: its Kane energy 2|p|²/m is under 0.01 eV. No transition at that point up to 3.0 eV higher has a mean Kane energy of 1 eV.", "Direct absorption that is under 1 per μm, but can still matter in a thick piece, begins at the least direct gap of 4.83 eV.", "Some polarisation reaches 1 per μm at 5.27 eV, but from 6.44 to 7.32 eV none does, and only at 7.40 eV do they all. By axis, it is first reached at 5.27 eV along a, 7.39 eV along b and 7.32 eV along c. In between, the strongest absorption falls back to 0.04 per μm, at 6.85 eV.", "Up to 12 eV, the mean ε₂, smoothed by 0.1 eV, has peaks of 1.3 at 8.9 eV, 1.9 at 9.6 eV, 1.6 at 10.1 eV and 1.4 at 10.9 eV.", "A weaker band lies below the main absorption, and the onset at 1 per μm may be either's.", "The remaining notes are on the crystal's structure and ground state.", "The magnetic order is undecided, since the lowest states are too close to rank with confidence.", "The gap depends on the order: in r²SCAN+U and on the same k-points, another state, with opposed spins and no net moment, has a gap that is 0.06 eV wider."]}, "run_times": {"this_property": ["HSE06 single point with band energies (18 atoms, 3×3×3 k-mesh, bands at 6 k-points, spin-polarised): 38 s on 16 vCPUs (Intel Xeon).", "r²SCAN+U single point with independent-particle optics (18 atoms, 144 k-points, 72-point k-mesh for the optics, 159 bands, k·p interpolation between the k-points, spin-polarised): 40 s on 16 vCPUs (AMD EPYC).", "r²SCAN+U single point with independent-particle optics (18 atoms, 144 k-points, 1 k-point for the optics, 51 empty bands, spin-polarised): 31 s on 16 vCPUs (Intel Xeon).", "Together these used 29 vCPU-minutes."]}}